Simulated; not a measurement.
{"formula": "SrMoO4", "space_group": "I4_1/a", "property": "the electronic and static permittivities, Born charges and optical vibrations at Γ", "method": {"name": "the dielectric response, starting from the crystal as relaxed in PBE0", "program": "our DFT code", "run_in": "PBE0", "as_run": ["Our DFT code calculated the response to a field and the vibrations at Γ by perturbation theory in PBE0, for the relaxed crystal. The force constants come from a coarser k-mesh than usual, and are corrected by the change that r²SCAN shows between the two."], "by_quantity": ["birefringence: PBE0, of the electrons alone, at long wavelengths; in size", "refractive index: PBE0, of the electrons alone, at long wavelengths"], "in_general": "Perturbation theory gives the electronic permittivity and, except in most magnets, the Born charges. Where it can't take the ground state's functional, another stands in. Harmonic vibrations give the ions' part. Against measurements, r²SCAN's electronic permittivity was typically 5% off (HSE06's 2%), at worst 31% high or 66% low, and the top frequency 3%. Across 120 crystals, r²SCAN's static permittivity was typically 4% off below 20, and 21% above. Our DFT code gives the electrons' response and force constants. A repeat uses VASP. Our own scripts take slopes where runs give only forces or Berry phases, impose symmetry and sum rules, find the modes, and apply Gonze and Lee's formulas."}, "notes": ["Our DFT code calculated the response to a field and the vibrations at Γ by perturbation theory in PBE0, for the relaxed crystal. The force constants come from a coarser k-mesh than usual, and are corrected by the change that r²SCAN shows between the two."], "structure": {"origin_choice": 2, "cell": {"a": 5.418, "c": 12.043}, "sites": [["Sr", "4a", 0, 0.25, 0.125], ["Mo", "4b", 0, 0.25, 0.625], ["O", "16f", 0.134, 0.0142, 0.7055]], "relaxed_in": "PBE0", "starting_structure": "a measured one from the Crystallography Open Database"}, "values": {"electronic_permittivity": 3.27, "static_permittivity": 9.5, "refractive_index": 1.808, "birefringence": 0.001, "lowest_optical_vibration_at_Γ_in_cm⁻¹": 99, "highest_vibration_at_Γ_without_the_longitudinal_shift_in_cm⁻¹": 934, "highest_vibration_at_Γ_with_the_longitudinal_shift_in_cm⁻¹": 943}, "notes_on_the_results": {"notes": ["Electronic permittivity ε∞, with the ions held: 3.27 in the plane of a and b and 3.27 along c, with a mean of 3.27. Well below the gap and above the vibrations, the mean gives a refractive index of 1.808, and the birefringence is 0.001, with the lower index for a field along c.", "Born charges in e, as means over directions: Sr +2.87, Mo +4.37, O −1.81 (principal values −3.33, −1.12 and −0.97).", "Static permittivity, with the ions free and the cell held: 10.2 in the plane of a and b and 8.20 along c, with a mean of 9.50. Of the 6.23 that the ions add to the mean, 2.73 comes from the vibration at 132 cm⁻¹ (kinetic energy 61% O and 34% Sr), 0.94 from that at 143 cm⁻¹ (64% Sr, 26% Mo and 10% O) and 0.93 from that at 155 cm⁻¹ (53% O, 30% Sr and 17% Mo). The polar vibrations' mean frequency, weighted by what each adds and taken over inverse squares, is 157 cm⁻¹.", "Optical vibrations at Γ, without the longitudinal shift, run from 99 to 934 cm⁻¹, and number 33. The lowest one's kinetic energy is 63% Mo, 23% O and 15% Sr, and the highest one's 100% O. With the field that a long polar wave brings, the highest frequency in any direction is 943 cm⁻¹, and that vibration's kinetic energy is 79% O and 21% Mo."]}, "run_times": {"this_calculation": ["Our DFT code, PBE0 DFPT Γ-point phonons with their ground state (12 atoms, 32 k-points): 7.8 min on 16 vCPUs (Intel Xeon).", "Our DFT code, r²SCAN DFPT Γ-point phonons with their ground state, 2 runs (12 atoms): 36 s (32 k-points) and 48 s (75 k-points) on 16 vCPUs.", "Our DFT code, PBE0 single point (12 atoms, 16 k-points): 8 s on 16 vCPUs (AMD EPYC).", "Our DFT code, PBE0 DFPT permittivity and Born charges with their ground state (12 atoms, 16 k-points): 67 s on 16 vCPUs (Intel Xeon).", "Together these used 2.8 vCPU-hours."]}}